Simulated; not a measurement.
{"fragment": "Rh(cyclo[CCHCHCHCH])", "formula": "RhC5H4", "covered_by": "Si*, 24 in the cell, or 15.2 a nm²", "face": "MnP-type RhSi(011)", "about": "Part of a network of reactions for the thermal atomic layer deposition of RhSi on itself. The slab was cut from the crystal at rev-vdW-DF2's lattice (a = 5.570, b = 3.107, c = 6.393 Å), and is 7.0 Å thick, with its lowest 50% of atoms held and Si outermost. In rev-vdW-DF2 it had the lowest surface energy of 38 endings of 9 low-index faces that aren't polar, each in its smallest cell, at chemical potentials midway between those of the film's equilibria with its two neighbouring solids. In rev-vdW-DF2's tests of this slab with Cl, CO and an adatom, a finer k-mesh than the energies' moved an energy of adsorption by up to 0.02 eV (1.2%), and more held layers by 0.05 eV (3.8%), where the percentages are of those energies' mean size. The film is taken to be this form of the crystal, though it may grow in another, or be amorphous.", "method": "Plane-wave PAW DFT in our DFT code. rev-vdW-DF2 made the structures and vibrations, from starts that learned potentials proposed, and r²SCAN+rVV10, optB88-vdW and RPBE are single points on those structures. optB88-vdW is close kin to rev-vdW-DF2, so their agreement shows little. RPBE has no dispersion, so it binds large fragments too weakly, to the slab and to each other. A star marks what is adsorbed. Energies are electronic, with no zero-point energy unless they say so. PET-MAD ran with D3 dispersion. The slab is Rh48Si48, with its lowest 48 atoms held, in a cell of 1.58 nm² by 27.5 Å, with a dipole correction. Its k-mesh is 2×2 shifted for structures and 2×2 shifted for energies, which are extrapolated from a Gaussian smearing of 0.2 eV. Each energy had a search for lower electronic states. rev-vdW-DF2's also tested for a magnet, and the other methods have spin only where it found one. In a bond or a structure the slab's atoms are marked (s) and the layer's (l), and z is from the slab's highest atom under the layer alone. Atoms count as bonded within 1.22 times the sum of their covalent radii plus 0.1 Å, and hollows of different stacking aren't told apart. Wavenumbers are with the slab held still, so by the reduced mass the stretch of a bond to one of its atoms is too low, by up to about half where that atom is much the lighter. The layer is held still too, so the stretch of a heavy atom's bond to one of its light atoms can be several times too low. The layer serves as the surface. Its atoms stay near their places in the lowest arrangement found in which all touch the slab, and none of the slab's moves by over about 1.8 Å. Each energy is taken against that layer alone. Whatever the equation names is added to the whole layer. Whether such a layer would form, or last at a process's temperature, isn't tested here.", "the_layer_alone_in_rev-vdW-DF2": {"copies_by_their_bonds": {"Si to 2 Rh and 1 Si": 8, "Si to 1 Si": 7, "Si to 1 Rh and 1 Si": 5, "Si to 1 Rh and 2 Si": 4}, "contacts_of_bonding_length_between_copies": {"Si–Si": 34}}, "known_errors": ["Against 9 binding energies of H, O and small molecules on Ru, Rh and Ir, derived from measurements, the mean absolute error was 0.33 eV (29% of the mean size) in rev-vdW-DF2, 0.49 (43%) in r²SCAN+rVV10, 0.33 (29%) in optB88-vdW and 0.29 (25%) in RPBE. In rev-vdW-DF2, all of them were too strong. RPBE's error is mostly that of NH₃ and two alkanes, which it binds too weakly or not at all. In rev-vdW-DF2, 7 differences between them of over 0.2 eV (0.61 on average) were 25% off, and 100% had the right sign. So rev-vdW-DF2 missed our pass mark (0.2 eV and 25%, with differences under 50% off and 85% right in sign). Trends between faces are barely tested. No measured case had a halogen, a precursor or a large ligand, or was on Mo or a compound.", "In all 26 whole reactions that were checked against tabulated enthalpies (of metal halides, carbonyls and RuO₄), all four methods put the way from the gaseous precursor to the film too far uphill, by a mean 1.6 to 1.9 eV a molecule (47% to 57% of the mean size). Their spread doesn't show this error, and how it's shared among the steps is unknown.", "That check is of clean faces. Among spectators only two values were checked, water's binding among O on Ru and CO's barrier to burning among O on Rh (with 0.44 of a layer, against the measured 0.5), and the mean absolute error was 0.18 eV (20% of the mean size) in rev-vdW-DF2, 0.33 (37%) in r²SCAN+rVV10, 0.18 (21%) in optB88-vdW and 0.27 (30%) in RPBE. These are too few for a pass.", "A lower arrangement may exist. A fragment that is no step's reactant has seldom had such a start.", "Of 161 random states and tops on covered faces, a search twice as long from another seed found one lower by over 0.1 eV for 29 (18%), by 1.12 eV at most, and only a higher one for 25. It found one for 1 of the 2 that had none.", "In 14 random cases with no spin in the narrower cells, VASP's r²SCAN+rVV10 gave the saddles' heights over their two ends within 0.008 eV of this program's on average (1.0% of their mean size), and 0.04 eV at worst."], "search": "The learned potential PET-MAD relaxed 112 starts, and then 96 changes to the lowest. Another learned potential relaxed the lowest again, with more starts. DFT relaxed 5 of the proposed structures.", "reaction": "Rh(solid) + 5 CH4(g) → Rh(cyclo[CCHCHCHCH])* + 8 H2(g)", "its_energy_eV": {"covered": {"rev-vdW-DF2": 4.14, "r²SCAN+rVV10": 4.51, "optB88-vdW": 4.17, "RPBE": 5.43, "range": "1.29 eV, 28% of their mean size (0.37 eV without RPBE)", "signs": "agree"}, "clean": {"rev-vdW-DF2": 5.11, "r²SCAN+rVV10": 5.71, "optB88-vdW": 5.11, "RPBE": 6.43}}, "rise_from_the_clean_face_eV": {"rev-vdW-DF2": -0.97, "r²SCAN+rVV10": -1.2, "optB88-vdW": -0.94, "RPBE": -1.0, "range": "0.26 eV, 25% of their mean size (0.26 eV without RPBE)", "signs": "agree"}, "in_rev-vdW-DF2": {"bonded": "Rh to 3 Si; C to 1 Si", "bonded_on_the_clean_face": "Rh to 4 Rh and 2 Si; C to 1 Si", "bonds_to_the_slab_Å": {"Rh1–Si(l)": [2.26, 2.31, 2.35], "C2–Si(l)": [1.88]}, "own_bonds_Å": {"Rh1–C2": 2.28, "Rh1–C3": 2.27, "C2–C3": 1.45, "Rh1–C5": 2.34, "C3–C5": 1.42, "Rh1–C7": 2.37, "C5–C7": 1.43, "Rh1–C9": 2.33, "C2–C9": 1.45, "C7–C9": 1.42}, "bader_charge_e": -1.54, "bader_charges_e": {"Rh1": -0.66, "C2": -0.77, "C3": -0.1, "C5": -0.09, "C7": -0.08, "C9": -0.09}, "work_function_eV": {"the_layer_alone": 4.76, "with_it": 4.3}, "structure_Å": "Rh1 0.00 0.00 2.88; C2 1.93 -0.82 3.77; C3 1.75 0.54 4.22; H4 2.39 1.38 3.99; C5 0.59 0.61 5.06; H6 0.22 1.50 5.56; C7 0.04 -0.70 5.15; H8 -0.84 -1.00 5.71; C9 0.85 -1.57 4.37; H10 0.69 -2.64 4.24; Si(l) 0.70 1.73 1.44; Si(l) -2.00 0.59 2.00; Si(l) -0.48 -1.27 1.01; Si(l) 2.94 -1.35 2.27"}, "doubts": ["Some of these results are doubtful; see the notes after them."], "notes_on_the_results": {"doubts": ["Rh(cyclo[CCHCHCHCH])* moves an atom of the slab or the layer by 1.22 Å, so it doesn't simply lie on the face as that was cut.", "In rev-vdW-DF2 1 of 5 starts of Rh(cyclo[CCHCHCHCH])* didn't stay as they were. The lowest of those moved an atom of the surface by 1.7 Å, 0.04 eV above the given state."]}, "run_times": ["a search for a fragment's layers with the learned potential PET-MAD (132 atoms): 6,828 s on 16 vCPUs (AMD EPYC).", "anneals by molecular dynamics, and relaxations with a learned potential, and not DFT (120 atoms): 67 s on one shared H100.", "relaxations with a learned potential, and not DFT, 2 runs (120 to 130 atoms): 1 to 14 s each on one shared H100.", "rev-vdW-DF2 relaxation of a slab in our DFT code, 10 runs (120 to 130 atoms): 104 to 569 s each on 16 vCPUs (AMD EPYC, Intel Xeon).", "rev-vdW-DF2 single point on a slab in our DFT code, with a search for lower electronic states, 4 runs (120 to 130 atoms): 88 to 606 s each on 16 vCPUs (AMD EPYC, Intel Xeon).", "a search for a fragment's poses with the learned potential PET-MAD (130 atoms): 1,519 s on 16 vCPUs (AMD EPYC).", "r²SCAN+rVV10 single point on a slab in our DFT code, with a search for lower electronic states, 2 runs (120 to 130 atoms): 208 to 278 s each on 16 vCPUs (AMD EPYC, Intel Xeon).", "optB88-vdW single point on a slab in our DFT code, with a search for lower electronic states, 2 runs (120 to 130 atoms): 77 to 79 s each on 16 vCPUs (AMD EPYC, Intel Xeon).", "RPBE single point on a slab in our DFT code, with a search for lower electronic states, 2 runs (120 to 130 atoms): 33 to 45 s each on 16 vCPUs (AMD EPYC).", "rev-vdW-DF2 force constants of an adsorbate by finite differences in our DFT code, 2 runs (130 atoms): 878 to 1,625 s each on 16 vCPUs (AMD EPYC, Intel Xeon)."]}